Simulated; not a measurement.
{"step": "CCH2CHC* + O* → CCHCHC* + OH*", "face": "Ir(211)", "about": "Part of a network of reactions for the thermal atomic layer deposition of Ir on itself. The slab was cut from the crystal at rev-vdW-DF2's lattice (a = 3.859 Å), and is 8.5 Å thick, with its lowest 50% of atoms held. It has (111) terraces three atoms wide, between (100) steps. In rev-vdW-DF2's tests of this slab with Cl, CO and an adatom, a finer k-mesh than the energies' moved an energy of adsorption by up to 0.008 eV (0.4%), a wider cell (where the site was the same) by 0.009 eV (0.5%), and more held layers by 0.02 eV (1.2%), where the percentages are of those energies' mean size.", "method": "Plane-wave PAW DFT in our DFT code. rev-vdW-DF2 made the structures and vibrations, from starts that learned potentials proposed, and r²SCAN+rVV10, optB88-vdW and RPBE are single points on those structures. optB88-vdW is close kin to rev-vdW-DF2, so their agreement shows little, and RPBE has no dispersion, so it binds large fragments too weakly. A star marks what is adsorbed. Each fragment is alone in its cell on a clean face, where a film that grows is crowded and rough. Energies are electronic, with no zero-point energy unless they say so. The slab is Ir72, with its lowest 36 atoms held, in a cell of 1.09 nm² by 25 Å, with a dipole correction. Its k-mesh is 2×2 shifted for structures and 3×3 shifted for energies, which are extrapolated from a Gaussian smearing of 0.2 eV. Each energy had a search for lower electronic states. rev-vdW-DF2's also tested for a magnet, and the other methods have spin only where it found one. Wavenumbers are with the slab held still, so by the reduced mass the stretch of a bond to one of its atoms is too low, by up to about half where that atom is much the lighter. Reactants and products are each at their lowest found, and apart, from runs that aren't among those timed here. Atoms count as bonded within 1.22 times the sum of their covalent radii plus 0.1 Å, and hollows of different stacking aren't told apart.", "search": "The learned potential PET-MAD began 18 scans and 40 guesses with the bonds half made, and refined the lowest, which it also tried at 24 other places. Another learned potential climbed from 32 copies of the lowest tops. DFT tried 3 of the lowest paths, and a lower one may exist. Moves between sites and conformers are taken to be faster than the step. One calculator jumped between all these structures, which is the likely cause of any warning on its trajectory's energy.", "known_errors": ["Against 15 barriers of small molecules on Ru, Rh, Ir and NiAl, derived from measurements (three are those of functionals that match molecular beams, one of them RPBE), the mean absolute error was 0.41 eV (46% of the mean size) in rev-vdW-DF2, 0.50 (55%) in r²SCAN+rVV10, 0.35 (39%) in optB88-vdW and 0.16 (18%) in RPBE. On average rev-vdW-DF2 put the 7 from the gas 0.56 eV (77%) too low, the 5 splittings on the surface 0.29 eV (31%) too low and the 3 recombinations 0.28 eV (22%) too high. In rev-vdW-DF2, 29 differences between them of over 0.2 eV (0.87 on average) were 58% off, and 86% had the right sign. So rev-vdW-DF2 missed our pass mark (0.2 eV and 25%, with differences under 50% off and 85% right in sign). RPBE met it. Trends between faces are barely tested. No measured case had a halogen, a precursor or a large ligand, or was on Mo or a silicide.", "A random 162 steps were searched again on PET-MAD alone, about three times as hard and from another seed. In rev-vdW-DF2 its top was over 0.1 eV lower (about 14% of a typical barrier) in 24, and that much higher in 11. Only 10 of the lower ones were converged saddles that lead to the products, and those were at most 0.5 eV lower.", "As a test of the program alone, VASP made r²SCAN+rVV10 single points on the same structures for 1099 steps of smaller fragments without spin. Its barriers differed from our DFT code's by a mean 0.004 eV (0.6% of their mean size), and by at most 0.03."], "outcome": "The top is a saddle that was converged on DFT's forces, with a negative curvature along its mode. DFT relaxations from its two sides gave the structures before and after it. Those could stop at 0.05 eV/Å, so either may be a shelf and no true minimum.", "top_above_the_reactants_eV": {"rev-vdW-DF2": 1.23, "r²SCAN+rVV10": 1.26, "optB88-vdW": 1.33, "RPBE": 1.54, "range": "0.31 eV, 23% of their mean size (0.10 eV without RPBE)"}, "reaction_energy_eV": {"rev-vdW-DF2": 0.01, "r²SCAN+rVV10": -0.04, "optB88-vdW": 0.11, "RPBE": 0.09, "range": "0.15 eV, of values near zero (0.15 eV without RPBE)", "signs": "differ"}, "rates": {"about": "By transition-state theory, at kT/h over the highest in free energy of the top and the two sides, with no tunnelling, diffusion or count of equivalent paths. Where two fragments meet, a constant is per site, and is to be multiplied by both coverages. The adsorbate's atoms vibrate harmonically on a rigid slab, with imaginary modes and those under 50 cm⁻¹ raised to that, which understates the entropy of what is loosely bound.", "°C": [200, 300, 400], "forward": {"rev-vdW-DF2_zero_point_change_to_the_top_eV": -0.14, "rev-vdW-DF2_prefactor_over_the_top_at_300_°C_per_s": "5.5e+12", "log10_rate_constant_per_s": {"rev-vdW-DF2": [1.0, 3.1, 4.6], "r²SCAN+rVV10": [0.8, 2.9, 4.4], "optB88-vdW": [0.0, 2.2, 3.8], "RPBE": [-2.3, 0.4, 2.3], "range": [3.3, 2.7, 2.3], "range_without_RPBE": [1.0, 0.9, 0.8]}}, "backward": {"rev-vdW-DF2_zero_point_change_to_the_top_eV": -0.13, "rev-vdW-DF2_prefactor_over_the_top_at_300_°C_per_s": "4.1e+12", "log10_rate_constant_per_s": {"rev-vdW-DF2": [1.0, 3.0, 4.5], "r²SCAN+rVV10": [0.2, 2.4, 3.9], "optB88-vdW": [1.0, 3.1, 4.5], "RPBE": [-1.5, 1.0, 2.8], "range": [2.5, 2.1, 1.7], "range_without_RPBE": [0.8, 0.7, 0.6]}}}, "in_rev-vdW-DF2": {"apart": {"CCH2CHC*": "C to 2 Ir; C to 1 Ir; C to 3 Ir", "O*": "O to 2 Ir", "CCHCHC*": "C to 3 Ir (×2); C to 1 Ir (×2)", "OH*": "O to 2 Ir"}, "along_the_path": {"before": {"eV_against_the_top_on_the_structures_mesh": -0.88, "parting_C4–H6_Å": 1.1, "forming_H6–O8_Å": 2.43, "bonded": "C to 3 Ir (×2); C to 1 Ir; O to 2 Ir"}, "top": {"eV_against_the_top_on_the_structures_mesh": 0.0, "parting_C4–H6_Å": 1.43, "forming_H6–O8_Å": 1.23, "bonded": "C to 3 Ir (×2); C to 1 Ir; O to 2 Ir"}, "after": {"eV_against_the_top_on_the_structures_mesh": -0.7, "parting_C4–H6_Å": 2.69, "forming_H6–O8_Å": 0.98, "bonded": "C to 3 Ir (×2); O to 2 Ir"}}, "at_the_top": {"bonds_to_the_slab_Å": {"C1–Ir(s)": [1.95, 2.0, 2.42], "C2–Ir(s)": [2.41], "C7–Ir(s)": [1.98, 2.06, 2.08], "O8–Ir(s)": [1.96, 2.08]}, "own_bonds_Å": {"C1–C2": 1.41, "C2–H3": 1.1, "C2–C4": 1.46, "C4–H5": 1.1, "C4–C7": 1.44, "H6–O8": 1.23}, "bader_charge_e": -1.14, "bader_charges_e": {"C1": -0.32, "C2": -0.04, "H3": 0.08, "C4": -0.1, "H5": 0.06, "H6": 0.4, "C7": -0.36, "O8": -0.87}, "work_function_eV": {"clean": 5.53, "with_it": 5.1}, "d_band_centre_of_the_bonded_atoms_when_clean_eV": -2.1, "largest_move_of_a_slab_atom_Å": 0.25, "wavenumbers_cm-1": "1476i 175 235 267 376 384 389 406 430 491 609 616 762 778 881 979 1119 1156 1185 1284 1356 1375 3011 3044", "structure_Å": "C1 0.00 0.00 0.58; C2 -0.62 0.75 1.61; H3 -0.78 0.24 2.57; C4 -0.77 2.20 1.58; H5 -0.56 2.78 2.49; H6 -2.20 2.13 1.55; C7 -0.42 2.77 0.30; O8 -3.22 1.47 1.34; Ir(s) 1.05 0.13 -1.10; Ir(s) -2.38 0.00 0.15; Ir(s) -0.41 -1.81 0.00; Ir(s) -1.09 1.84 -1.41; Ir(s) 1.45 2.74 -0.62; Ir(s) -0.73 4.49 -0.62; Ir(s) -4.66 1.88 0.07"}}, "run_times": ["a search for a fragment's poses with the learned potential PET-MAD (79 atoms): 410 s on 16 vCPUs (Intel Xeon).", "a search for a step's saddles with the learned potential PET-MAD (80 atoms): 1,118 s on 16 vCPUs (AMD EPYC).", "rev-vdW-DF2 search for a saddle and its ends in our DFT code, with the learned potential PET-MAD choosing the steps, 2 runs (80 atoms): 664 to 1,583 s each on 16 vCPUs (AMD EPYC, Intel Xeon).", "rev-vdW-DF2 relaxation of a slab in our DFT code (72 atoms): 37 s on 16 vCPUs (AMD EPYC).", "rev-vdW-DF2 single point on a slab in our DFT code, with a search for lower electronic states, 3 runs (72 to 80 atoms): 23 to 621 s each on 16 vCPUs (AMD EPYC, Intel Xeon).", "r²SCAN+rVV10 single point on a slab in our DFT code, with a search for lower electronic states, 2 runs (72 to 80 atoms): 120 to 279 s each on 16 vCPUs (AMD EPYC).", "optB88-vdW single point on a slab in our DFT code, with a search for lower electronic states, 2 runs (72 to 80 atoms): 48 to 71 s each on 16 vCPUs (AMD EPYC).", "RPBE single point on a slab in our DFT code, with a search for lower electronic states, 2 runs (72 to 80 atoms): 37 to 56 s each on 16 vCPUs (AMD EPYC).", "searches for saddles and their ends with a learned potential, and not DFT (80 atoms): 28 s on one shared H100.", "rev-vdW-DF2 force constants of an adsorbate by finite differences in our DFT code, 2 runs (80 atoms): 557 to 952 s each on 16 vCPUs (Intel Xeon)."]}